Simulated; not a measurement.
{"material": "amorphous SiO₂/largely crystalline HfO₂ with an oxide layer of 50% Be and 50% Y", "family": "dipole layers between amorphous silica and largely crystalline hafnia", "design": {"dopant": "Be", "codopant": "Y", "share": 50}, "added_cations_1e14_per_cm2": {"Be": 3.63, "Y": 3.63}, "method": "Learned potentials made this structure. NEP89 quenched the two films, and PET-MAD relaxed them, and then, with every mass set to 25 u, melted the middle of the stack at 5000 K, held it at 3200 K for 4.5 ps, cooled it to 1400 K in 9 ps and then to 100 K, and relaxed it. r²SCAN at 500 eV (PAW, Γ point, dipole correction) then relaxed it for up to 12 steps, towards 0.12 eV/Å. Atoms tagged 0 stayed where the potentials put them, and those tagged 2 moved as one body. The undoped stacks' and crystalline oxides' values were calculated beforehand in the DFT code, with the same PAW files. A threshold shift is the vacuum step of a blank, which is the same stack with a layer of HfO₂, less this stack's.", "check_against_measurements": "This method missed its check: for six elements, differences between mean shifts were 0.32 V off, where 0.25 was allowed and predicting no change gives 0.44. That supports a large change's direction, and not its size. The other quantities are unchecked. No measured shift was compared for Be. Measured with Y alone, in other stacks: −0.14 V for 0.1 nm of its oxide, and −0.22 V for 0.7 nm (Zheng et al., IEEE Transactions on Electron Devices, 2022).", "limits": "There is no silicon channel, gate metal or fixed charge, and the layer was put at the interface by hand. The potentials have no explicit long-range electrostatics. PET-MAD's energies favour large dipoles more than r²SCAN's do, so it probably exaggerates differences between layers. The slab's free faces can set its gap. The melt's height is fixed by an assumed volume for each oxide, which the added thickness mostly repeats.", "note": "This is one small glass. Its step scatters from glass to glass by 0.6 to 1.2 V, depending on the layer, so only the mean of many is a prediction. A state's shares are as the DFT code divides it among the atoms, and another division would give other shares.", "zero_of_the_shifts": "The blank only adds HfO₂ to HfO₂, which should shift nothing, yet its vacuum step lies 0.26 ± 0.05 V from that of the stack with no layer, for an unknown cause. So the zero of these shifts is unsure by about that much, and those from the blank were mostly more negative than the measured ones. This layer's mean shift is negative from the blank and positive from the stack with no layer, so the calculation doesn't show which way it moves a threshold.", "threshold_shift_of_all_cells_V": {"mean": -0.148, "standard_error": 0.07, "cells": 128, "mean_from_the_stack_with_no_layer": 0.117}, "r2SCAN": {"vacuum_step_hafnia_less_silica_eV": -1.542, "slab_gap_eV": 3.914, "highest_filled_state_shares": {"O": 0.93, "Si": 0.0, "Hf": 0.02, "Y": 0.03, "Be": 0.02}, "lowest_empty_state_shares": {"O": 0.4, "Si": 0.0, "Hf": 0.6, "Y": 0.0, "Be": 0.0}, "threshold_shift_V": -0.118, "largest_force_left_eV_per_angstrom": 0.043, "dopants": {"Be": {"effective_coordination_number": 3.07, "oxygen_bond_angstrom": 1.557, "share_of_its_oxygens_on_Si": 0.31, "share_of_its_oxygens_on_Hf": 0.62}, "Y": {"effective_coordination_number": 5.59, "oxygen_bond_angstrom": 2.286, "share_of_its_oxygens_on_Si": 0.3, "share_of_its_oxygens_on_Hf": 0.83}}, "Si_O_Si_bridges": 42, "oxygens_on_one_Si": 12, "O_O_bonds": 0}, "structure_from_the_learned_potentials": {"cell_angstrom": [10.5, 10.5, 28.0], "elements": "O O O O O O Si O O O O Si O Si O O O O O O Si Si O O O Si O O Si Si O O Si O O O Si Si O O O Si O Si O Si O O O O O Si Si Si O O Si Si O Si O Si O Si O O O Si O O O Si O Hf Hf O O Hf O Hf Hf O O Hf O O Hf O O O O O Hf Hf Hf O O O O O O Hf O Hf O O O Hf O Hf O Hf Hf Hf O O Hf O O O O O O Hf O O O O O O O O Hf O O O Hf Hf O O Hf Hf O O Y O Be Be O Y O Be O O O O O O Y O Y Be", "tags": "011100101001001010101011100101000010110010110100011001110010010011011101122211221122222221111111222122221222111221111121211112221121122121222111111111111111111111", "positions_angstrom": [[5.513, 0.102, 5.38], [9.394, 0.749, 9.612], [8.346, 9.977, 14.596], [6.069, 6.798, 10.247], [1.048, 9.253, 6.144], [4.401, 6.578, 8.268], [4.338, 3.526, 9.51], [0.268, 1.223, 5.339], [5.269, 0.448, 12.276], [9.171, 1.807, 7.325], [7.974, 6.078, 5.211], [4.135, 0.078, 13.317], [6.774, 4.021, 6.189], [9.333, 6.546, 7.953], [7.792, 2.448, 10.951], [2.059, 8.61, 8.458], [8.546, 7.673, 11.942], [5.366, 3.629, 8.271], [9.423, 6.655, 9.571], [2.837, 3.448, 8.831], [5.146, 7.649, 9.22], [8.251, 4.642, 5.99], [4.315, 4.87, 10.422], [8.795, 4.896, 11.381], [4.791, 6.466, 12.536], [6.03, 10.327, 8.394], [4.247, 4.987, 6.226], [6.566, 0.425, 9.855], [10.263, 1.562, 8.478], [2.519, 8.456, 10.014], [8.074, 7.434, 7.398], [4.642, 2.486, 5.972], [9.298, 1.867, 5.705], [9.106, 3.44, 5.268], [0.296, 0.209, 12.739], [2.879, 0.58, 5.879], [8.09, 0.901, 10.579], [1.675, 5.911, 11.737], [4.71, 0.629, 7.854], [7.489, 8.835, 5.284], [2.691, 0.815, 12.953], [4.408, 0.924, 6.264], [0.169, 6.455, 12.02], [1.589, 0.485, 11.769], [7.22, 0.104, 7.341], [4.181, 2.144, 15.524], [5.75, 8.758, 8.157], [9.016, 5.047, 7.379], [2.831, 7.26, 6.323], [1.617, 1.82, 10.852], [1.873, 9.661, 10.89], [1.318, 0.357, 6.26], [1.547, 7.996, 7.05], [1.617, 3.212, 9.948], [2.221, 7.006, 10.654], [1.586, 4.454, 11.0], [7.268, 7.373, 5.965], [4.265, 6.544, 6.646], [8.224, 10.46, 11.835], [5.257, 3.793, 6.658], [1.049, 0.831, 7.796], [5.404, 5.685, 11.309], [5.643, 7.14, 6.004], [7.098, 10.354, 5.729], [4.614, 2.25, 10.408], [4.132, 8.604, 10.074], [0.276, 7.023, 7.333], [7.784, 3.765, 11.945], [6.368, 4.507, 11.833], [0.259, 2.989, 9.088], [8.124, 0.929, 5.067], [9.257, 6.434, 11.19], [0.014, 7.53, 17.539], [0.472, 1.911, 22.502], [0.473, 7.166, 22.5], [5.725, 3.064, 22.924], [2.377, 7.182, 18.666], [5.811, 3.598, 17.544], [9.226, 8.315, 22.925], [9.223, 9.751, 21.397], [0.455, 0.75, 18.727], [7.608, 2.67, 17.234], [2.217, 8.313, 22.927], [7.472, 7.167, 22.505], [7.472, 0.661, 20.916], [3.972, 0.661, 20.914], [2.223, 4.5, 21.404], [5.723, 8.315, 22.933], [9.223, 5.873, 22.874], [3.925, 1.908, 17.137], [3.964, 4.6, 17.344], [7.7, 7.631, 16.794], [9.272, 9.226, 13.028], [1.993, 8.623, 17.304], [7.668, 0.997, 18.753], [7.828, 0.048, 16.996], [7.476, 3.388, 21.109], [3.972, 5.913, 20.919], [0.476, 5.904, 20.921], [3.854, 9.032, 13.552], [0.474, 3.378, 21.111], [3.972, 7.164, 22.505], [5.72, 0.623, 22.87], [2.221, 9.748, 21.395], [5.757, 1.952, 18.868], [0.472, 8.628, 21.102], [2.225, 5.871, 22.875], [5.724, 4.504, 21.399], [5.377, 6.942, 15.34], [3.99, 0.677, 18.815], [9.24, 10.066, 19.271], [5.722, 9.752, 21.401], [9.226, 4.502, 21.403], [3.889, 7.176, 14.164], [9.382, 2.29, 15.356], [9.295, 5.015, 18.911], [2.327, 3.348, 17.608], [5.72, 4.778, 19.31], [2.22, 3.06, 22.932], [8.089, 3.274, 13.448], [3.973, 3.386, 21.114], [0.718, 2.244, 17.018], [2.21, 4.677, 19.283], [4.003, 5.956, 18.844], [2.799, 2.906, 15.228], [9.221, 0.621, 22.869], [3.973, 8.635, 21.116], [0.472, 0.654, 20.917], [0.485, 10.015, 16.982], [2.274, 1.947, 19.042], [7.471, 5.914, 20.921], [0.311, 3.918, 13.933], [9.103, 8.956, 16.35], [9.223, 3.063, 22.929], [5.721, 5.873, 22.873], [5.705, 9.92, 19.248], [7.473, 1.917, 22.498], [0.591, 6.017, 18.719], [7.472, 8.635, 21.114], [2.221, 0.618, 22.867], [3.972, 1.913, 22.5], [9.511, 3.496, 17.123], [2.103, 9.931, 19.221], [0.893, 4.824, 17.094], [0.909, 2.022, 14.514], [5.597, 2.911, 15.529], [6.599, 6.613, 16.141], [5.103, 8.849, 18.29], [3.913, 9.515, 17.507], [7.41, 6.411, 18.697], [4.507, 0.751, 14.774], [9.283, 3.748, 14.427], [9.399, 2.11, 18.858], [2.334, 7.462, 15.689], [5.352, 7.376, 18.541], [2.266, 6.03, 13.255], [9.195, 4.834, 15.635], [9.96, 8.045, 14.674], [0.521, 6.012, 14.921], [6.736, 5.293, 17.001], [7.448, 1.461, 15.177], [5.368, 1.115, 10.942]]}, "structure_after_r2SCAN": {"cell_angstrom": [10.5, 10.5, 28.0], "elements": "O O O O O O Si O O O O Si O Si O O O O O O Si Si O O O Si O O Si Si O O Si O O O Si Si O O O Si O Si O Si O O O O O Si Si Si O O Si Si O Si O Si O Si O O O Si O O O Si O Hf Hf O O Hf O Hf Hf O O Hf O O Hf O O O O O Hf Hf Hf O O O O O O Hf O Hf O O O Hf O Hf O Hf Hf Hf O O Hf O O O O O O Hf O O O O O O O O Hf O O O Hf Hf O O Hf Hf O O Y O Be Be O Y O Be O O O O O O Y O Y Be", "tags": "011100101001001010101011100101000010110010110100011001110010010011011101122211221122222221111111222122221222111221111121211112221121122121222111111111111111111111", "positions_angstrom": [[5.513, 0.102, 5.38], [9.428, 0.693, 9.584], [8.418, 9.939, 14.415], [6.148, 6.747, 10.152], [1.048, 9.253, 6.144], [4.401, 6.578, 8.268], [4.334, 3.522, 9.502], [0.268, 1.223, 5.339], [5.307, 0.299, 12.088], [9.171, 1.807, 7.325], [7.974, 6.078, 5.211], [4.177, 0.014, 13.148], [6.774, 4.021, 6.189], [9.333, 6.546, 7.953], [7.826, 2.487, 10.75], [2.059, 8.61, 8.458], [8.568, 7.687, 11.847], [5.366, 3.629, 8.271], [9.48, 6.678, 9.548], [2.837, 3.448, 8.831], [5.178, 7.631, 9.204], [8.251, 4.642, 5.99], [4.31, 4.875, 10.396], [8.807, 4.912, 11.285], [4.886, 6.504, 12.421], [6.03, 10.327, 8.394], [4.247, 4.987, 6.226], [6.59, 0.436, 9.818], [10.263, 1.562, 8.478], [2.543, 8.397, 9.982], [8.074, 7.434, 7.398], [4.642, 2.486, 5.972], [9.298, 1.867, 5.705], [9.106, 3.44, 5.268], [0.352, 0.23, 12.64], [2.879, 0.58, 5.879], [8.114, 0.917, 10.515], [1.692, 5.857, 11.65], [4.71, 0.629, 7.854], [7.489, 8.835, 5.284], [2.765, 0.811, 12.798], [4.408, 0.924, 6.264], [0.194, 6.424, 12.004], [1.635, 0.452, 11.658], [7.22, 0.104, 7.341], [4.321, 2.177, 15.18], [5.75, 8.758, 8.157], [9.016, 5.047, 7.379], [2.831, 7.26, 6.323], [1.625, 1.761, 10.725], [1.879, 9.585, 10.859], [1.318, 0.357, 6.26], [1.547, 7.996, 7.05], [1.604, 3.188, 9.892], [2.192, 6.94, 10.548], [1.553, 4.409, 10.943], [7.268, 7.373, 5.965], [4.265, 6.544, 6.646], [8.238, 10.558, 11.825], [5.257, 3.793, 6.658], [1.049, 0.831, 7.796], [5.454, 5.668, 11.221], [5.643, 7.14, 6.004], [7.098, 10.354, 5.729], [4.621, 2.252, 10.403], [4.152, 8.539, 10.089], [0.276, 7.023, 7.333], [7.813, 3.753, 11.791], [6.386, 4.47, 11.75], [0.23, 3.002, 9.059], [8.124, 0.929, 5.067], [9.291, 6.438, 11.144], [0.13, 7.575, 17.309], [0.643, 1.881, 22.113], [0.643, 7.136, 22.111], [5.896, 3.034, 22.535], [2.529, 7.176, 18.352], [5.948, 3.61, 17.172], [9.397, 8.286, 22.536], [9.394, 9.721, 21.007], [0.62, 0.773, 18.361], [7.736, 2.681, 16.92], [2.388, 8.284, 22.537], [7.643, 7.138, 22.116], [7.643, 0.632, 20.527], [4.142, 0.632, 20.525], [2.393, 4.47, 21.014], [5.894, 8.286, 22.544], [9.394, 5.844, 22.485], [4.109, 1.968, 16.8], [4.11, 4.645, 16.95], [7.853, 7.635, 16.505], [9.36, 9.226, 12.886], [2.126, 8.644, 17.022], [7.795, 1.02, 18.413], [7.913, 0.062, 16.701], [7.647, 3.358, 20.72], [4.143, 5.883, 20.529], [0.646, 5.875, 20.532], [3.789, 9.004, 13.418], [0.645, 3.349, 20.722], [4.143, 7.134, 22.116], [5.89, 0.594, 22.481], [2.392, 9.719, 21.006], [5.891, 1.96, 18.531], [0.643, 8.599, 20.713], [2.396, 5.842, 22.486], [5.895, 4.475, 21.01], [5.482, 7.05, 15.156], [4.168, 0.682, 18.434], [9.414, 10.039, 18.864], [5.893, 9.722, 21.012], [9.397, 4.472, 21.014], [3.952, 7.16, 14.032], [9.503, 2.248, 15.094], [9.459, 4.981, 18.573], [2.489, 3.367, 17.248], [5.877, 4.772, 18.929], [2.391, 3.031, 22.543], [8.155, 3.2, 13.255], [4.144, 3.357, 20.725], [0.873, 2.259, 16.697], [2.384, 4.664, 18.906], [4.171, 5.977, 18.463], [2.934, 2.926, 14.902], [9.392, 0.591, 22.48], [4.144, 8.606, 20.727], [0.643, 0.625, 20.528], [0.66, 10.056, 16.622], [2.452, 1.939, 18.672], [7.642, 5.884, 20.532], [0.394, 3.872, 13.656], [9.236, 8.994, 16.149], [9.394, 3.034, 22.54], [5.891, 5.844, 22.484], [5.876, 9.914, 18.864], [7.644, 1.888, 22.109], [0.756, 6.016, 18.372], [7.642, 8.606, 20.725], [2.392, 0.589, 22.478], [4.142, 1.884, 22.11], [9.642, 3.494, 16.824], [2.252, 9.919, 18.85], [1.027, 4.838, 16.743], [1.022, 2.002, 14.279], [5.734, 2.942, 15.143], [6.742, 6.658, 15.851], [5.284, 8.851, 17.886], [4.066, 9.513, 17.139], [7.579, 6.381, 18.344], [4.636, 0.727, 14.55], [9.394, 3.691, 14.17], [9.553, 2.106, 18.525], [2.41, 7.394, 15.479], [5.521, 7.382, 18.183], [2.361, 5.961, 13.119], [9.28, 4.811, 15.339], [10.102, 8.081, 14.472], [0.58, 5.997, 14.653], [6.88, 5.298, 16.631], [7.558, 1.454, 14.847], [5.396, 1.097, 10.845]]}, "run_times": ["melt and quench of 2 cells with the learned potential PET-MAD, 64 runs (162 atoms): 2,547 to 5,842 s each on 4 vCPUs (AMD EPYC, Intel Xeon).", "r²SCAN relaxation, 128 runs (162 atoms): 96 to 943 s each on 16 vCPUs (AMD EPYC, Intel Xeon).", "HSE06 single point, 4 runs (162 atoms): 410 to 901 s each on 16 vCPUs (AMD EPYC, Intel Xeon)."]}